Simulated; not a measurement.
{"formula": "SnSe", "space_group": "Cmcm", "property": "pair of antisites", "of": {"defect": "Se and Sn on each other's sites", "charge": 0}, "method": {"name": "r²SCAN+rVV10 supercell, relaxed in a fixed cell", "program": "dft", "known_error": "It wasn't checked against measurement; in seven tests a larger cell changed it by up to 0.34 eV, and may change it by more where the two atoms aren't neighbours or leave their sites."}, "notes": ["Only the neutral defect was calculated, though in a crystal with a gap a charged one may cost less.", "The values leave out spin–orbit coupling.", "The remaining notes are on the crystal's structure and ground state.", "A real form can lie above another if it is made at high pressure or temperature. DFT can also misrank two forms, as r²SCAN puts rutile above anatase, and hcp Co above bcc."], "caution": "The crystal's structure or ground state is in some doubt; see the notes after the results.", "structure": {"cell": {"a": 4.249, "b": 11.787, "c": 4.224}, "sites": [["Sn", "4c", 0, 0.1252, 0.25], ["Se", "4c", 0, 0.3547, 0.25]], "relaxed_in": "r²SCAN+rVV10", "starting_structure": "a measured one from the Crystallography Open Database"}, "values": {"energy_to_exchange_two_nearby_atoms_eV": null}, "ground_state": {"method": "r²SCAN+rVV10", "program": "dft", "energy_above_hull_meV_per_atom": 20, "magnetic_order": "none"}, "notes_on_the_results": {"notes": ["Its energy isn't settled. The crystal itself has a lower form, into which the defect lets it relax. With both atoms back on their own sites, the supercell of 60 atoms relaxes to 5 meV per atom under the crystal, or 0.33 eV in all. There Sn has moved furthest, by 0.15 Å, and to within 0.1 Å the space group is Cmc2_1. In a supercell of 60 atoms that repeats every 11.8 Å, the calculation gave 2.83 eV for the exchange of Se–Sn (3.01 Å). The swap is set against the supercell relaxed without it, which lies 0.33 eV under the undistorted crystal. A lone swap's energy in this crystal may be very different, so nothing here counts as a value. A learned potential (PET-OMat) gave DFT its first guess.", "The remaining notes are on the crystal's structure and ground state.", "The crystal lies 20 meV per atom above another structure of this formula, one from the Materials Project in space group Pnma.", "In r²SCAN+rVV10, a gap as narrow as this crystal's is often half the real one, or less."]}, "run_times": {"this_property": ["The learned potential PET-OMat, relaxations of a supercell with an antisite pair (60 atoms, 2 defect positions): 44 s on 16 vCPUs (Intel Xeon).", "r²SCAN+rVV10 relaxation in a fixed cell, 4 runs (60 atoms, 8 k-points): from 1.7 min (5 steps) to 3.4 min (14 steps) on 16 vCPUs (AMD EPYC), summing to 10 min.", "r²SCAN+rVV10 single point, 8 runs (60 atoms): from 84 s (8 k-points, spin-polarised) to 3.0 min (36 k-points) on 16 vCPUs (AMD EPYC), summing to 15 min.", "r²SCAN+rVV10 single point, 2 runs (4 atoms): 11 s (120 k-points) and 16 s (540 k-points) on 4 vCPUs (AMD EPYC).", "Together these used 7.0 vCPU-hours.", "Its runs, timed or not, include those on the perfect crystal."]}}